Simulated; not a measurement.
{"formula": "K6InO4", "space_group": "P6_3mc", "property": "relaxed structure and formation energy", "method": {"name": "r²SCAN", "program": "dft", "known_error": "On oxides and halides in our tests, it missed measured formation enthalpies by 0.07 eV per atom and volumes by 1% on average. Its competing phases and elements may have used any of our builds. Put on one zero, their energies agreed within 0.13 meV per atom in nine of ten, but about one magnetic run in fifty ended in another state."}, "notes": ["A learned potential took the relaxation's first steps, and DFT finished it. No distortion of lower symmetry was looked for, except any that an order of spins or orbitals brings, so the crystal may be unstable against one.", "The hull is built from a list of measured and predicted phases of these elements, in the same method. Most of those were relaxed by a learned potential and then loosely by DFT, which in a few left the potential's cell as it was.", "The states at the Fermi level are averaged over about 0.1 eV.", "A label such as K1 counts that element's sites, in the structure's order.", "The formation energy is relative to bcc K, tetragonal In and O₂ molecules.", "Our list of phases has no other structure of this formula, so none was compared."], "values": {"formation_energy_eV_per_atom": -1.279, "energy_above_hull_meV_per_atom": 63, "cohesive_energy_eV_per_atom": 2.99, "band_gap_eV": 0.0, "states_at_fermi_level_per_eV_per_atom": 0.09, "unenhanced_sommerfeld_coefficient_mJ_per_K2_per_mol_of_atoms": 0.2, "density_g_per_cm3": 2.93, "volume_Å3_per_atom": 21.3, "magnetic_order": "none", "dimensions_of_bonding": 3, "is_polar": true, "nearest_neighbours_Å": {"In–O": 2.1, "K–O": 2.69}, "neighbours": {"K1": "4 O (1 at 2.71, 2 at 3.00 and 1 at 3.08 Å) [KO₄, with angles of 73, 99, 109 and 142°]", "K2": "5 O (1 at 2.69, 2 at 2.76 and 2 at 3.14 Å) [distorted KO₅ square pyramid; 1 more O at 3.56 Å]", "In": "4 O (1 at 2.10 and 3 at 2.11 Å) [InO₄ tetrahedron]", "O1": "1 In at 2.10 Å and 6 K (3 at 2.69 and 3 at 3.08 Å)", "O2": "1 In at 2.11 Å and 7 K at 2.71 to 3.14 Å"}, "shortest_distances_of_other_pairs_Å": {"K–In": 3.3, "K–K": 3.35}, "lowest_mixture_of_other_formulas": [{"formula": "K5InO4", "space_group": "P-1", "share_of_atoms": 0.909, "formation_energy_eV_per_atom": -1.476, "structure_is_from": "the Materials Project"}, {"formula": "K", "share_of_atoms": 0.091}], "energy_above_that_mixture_meV_per_atom": 63}, "structure": {"cell": {"a": 9.08, "c": 6.563}, "sites": [["K", "6c", 0.1387, 0.8613, 0], ["K", "6c", 0.4604, 0.5396, 0.3306], ["In", "2b", "1/3", "2/3", 0.7359], ["O", "2b", "1/3", "2/3", 0.0555], ["O", "6c", 0.2081, 0.7919, 0.6221]], "relaxed_in": "r²SCAN", "before_relaxation": {"source": "a calculated one from the Alexandria database", "space_group": "P6_3mc", "cell": {"a": 9.284, "c": 6.656}, "sites": [["K", "6c", 0.1377, 0.8623, 0], ["K", "6c", 0.4587, 0.5413, 0.3401], ["In", "2b", "1/3", "2/3", 0.7469], ["O", "2b", "1/3", "2/3", 0.0661], ["O", "6c", 0.2089, 0.7911, 0.6314]]}}, "notes_on_the_results": {"notes": ["The relaxed crystal is itself among the listed phases, one from Alexandria.", "No moments survive from a start with parallel spins.", "Its Fermi level lies about 1.4 eV above a gap of about 2.2 eV, with 2 electrons between them for every 22 atoms."]}, "run_times": {"relaxation_and_ground_state": ["The learned potential PET-MAD, first guess at the structure, which DFT may not use (22 atoms): 18 s on 4 vCPUs (Intel Xeon).", "r²SCAN single point, 2 runs (22 atoms): 23 s (96 k-points, light settings) and 40 s (36 k-points, spin-polarised) on 4 vCPUs (Intel Xeon).", "r²SCAN single point, 2 runs (22 atoms): 7 s (96 k-points, spin-polarised, light settings) and 15 s (288 k-points) on 16 vCPUs.", "r²SCAN relaxation (22 atoms, 96 k-points, 5 steps): 20 s on 16 vCPUs (Intel Xeon).", "r²SCAN single point with band energies (22 atoms, 150 k-points, bands at 68 k-points): 28 s on 16 vCPUs (Intel Xeon).", "Together these used 24 vCPU-minutes."]}}